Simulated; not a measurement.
{"series": "On fluorinated wurtzite ZnO(10-10), with 11.9 F per nm², one Zn atom takes one OH after another", "what_changes": "their number", "about": "These values are gathered from the members' own records, and the series may have further members that aren't given here. A pair of members is compared in the methods that have both. The methods disagree on it if two put it in opposite orders, each by more than any stated margin, and it's otherwise too close to tell if one is within that margin. Signs are counted likewise. A percentage is null where the mean size is within the margin. Agreement between methods doesn't show that they're right.", "quantities": [{"quantity": "the energy to take up the last ligand from its acid, in eV", "methods_and_checks": ["A model of a step in thermal atomic layer etching. Materials and reagents are varied systematically, so this pair needn't be a known or workable etch. Each value is the energy of its equation's right side less the left, so a large positive one is a very unfavourable step. What isn't in square brackets is a gas. Each gas is the one written molecule, though some would condense or form dimers, as those of Al and Ga do strongly. Plane-wave PAW DFT, with no zero-point terms. Learned potentials proposed the structures, r²SCAN+rVV10 converged them, and any other method is a single point on those. RPBE has no dispersion term, so can put a state that dispersion binds, as it does a large adsorbed molecule, far too high. This sort missed our check against the temperatures at which chlorosilanes and TiCl₄ begin to etch fluoride powders, which tests only an order. Over 17 cases, the energy of an atom's whole removal from one flat face in r²SCAN+rVV10 put 28 of 38 like pairs (74%) in the measured order, where the mark was 75% and chance gives 50%. Those cases rest on seven slabs, and no other ligand or sort of surface was tested. With two or more ligands on the atom, one search alone can miss a far lower form. "], "members": [{"member": "1", "note": "[surface] + H₂O → [Zn with 1 OH] + HF. The whole face can rebuild to a lower form.", "r²SCAN+rVV10": 0.01, "HSE06-D3(BJ)": -0.02, "rev-vdW-DF2": -0.03, "RPBE": 0.08, "ωB97M-V": -0.02}, {"member": "2", "note": "[Zn with 1 OH] + H₂O → [Zn with 2 OH] + HF. The whole face can rebuild to a lower form.", "r²SCAN+rVV10": 0.1, "HSE06-D3(BJ)": 0.06, "rev-vdW-DF2": 0.07, "RPBE": 0.23, "ωB97M-V": 0.08}], "agreement": {"margin": 0.03, "all methods but RPBE": {"on_each_member's_sign": {"agree": 1, "disagree": 0, "too_close_to_tell": 1}, "on_each_pair's_order": {"agree": 1, "disagree": 0}}, "all methods": {"on_each_member's_sign": {"agree": 1, "disagree": 0, "too_close_to_tell": 1}, "on_each_pair's_order": {"agree": 1, "disagree": 0}}, "HSE06-D3(BJ) against r²SCAN+rVV10": {"on_each_member's_sign": {"agree": 1, "disagree": 0, "too_close_to_tell": 1}, "on_each_pair's_order": {"agree": 1, "disagree": 0}, "mean_difference": -0.035, "mean_absolute_difference_as_percent_of_the_mean_size": 63.6, "mean_absolute_difference_in_changes_between_members_as_percent_of_their_mean_size": 11.1}, "rev-vdW-DF2 against r²SCAN+rVV10": {"on_each_member's_sign": {"agree": 1, "disagree": 0, "too_close_to_tell": 1}, "on_each_pair's_order": {"agree": 1, "disagree": 0}, "mean_difference": -0.035, "mean_absolute_difference_as_percent_of_the_mean_size": 63.6, "mean_absolute_difference_in_changes_between_members_as_percent_of_their_mean_size": 11.1}, "ωB97M-V against r²SCAN+rVV10": {"on_each_member's_sign": {"agree": 1, "disagree": 0, "too_close_to_tell": 1}, "on_each_pair's_order": {"agree": 1, "disagree": 0}, "mean_difference": -0.025, "mean_absolute_difference_as_percent_of_the_mean_size": 45.5, "mean_absolute_difference_in_changes_between_members_as_percent_of_their_mean_size": 11.1}, "RPBE against r²SCAN+rVV10": {"on_each_member's_sign": {"agree": 1, "disagree": 0, "too_close_to_tell": 1}, "on_each_pair's_order": {"agree": 1, "disagree": 0}, "mean_difference": 0.1, "mean_absolute_difference_as_percent_of_the_mean_size": 181.8, "mean_absolute_difference_in_changes_between_members_as_percent_of_their_mean_size": 66.7}}}, {"quantity": "the energy for the atom to leave with its ligands, in eV", "methods_and_checks": ["A model of a step in thermal atomic layer etching. Materials and reagents are varied systematically, so this pair needn't be a known or workable etch. Each value is the energy of its equation's right side less the left, so a large positive one is a very unfavourable step. What isn't in square brackets is a gas. Each gas is the one written molecule, though some would condense or form dimers, as those of Al and Ga do strongly. Plane-wave PAW DFT, with no zero-point terms. Learned potentials proposed the structures, r²SCAN+rVV10 converged them, and any other method is a single point on those. RPBE has no dispersion term, so can put a state that dispersion binds, as it does a large adsorbed molecule, far too high. This sort missed our check against the temperatures at which chlorosilanes and TiCl₄ begin to etch fluoride powders, which tests only an order. Over 17 cases, the energy of an atom's whole removal from one flat face in r²SCAN+rVV10 put 28 of 38 like pairs (74%) in the measured order, where the mark was 75% and chance gives 50%. Those cases rest on seven slabs, and no other ligand or sort of surface was tested. With two or more ligands on the atom, one search alone can miss a far lower form. "], "members": [{"member": "1", "note": "[Zn with 1 OH] → [vacancy] + ZnF(OH). Around the vacancy, 1 of the surface's own O has changed site. That state's energy includes this, on which the methods can differ much. The whole face can rebuild to a lower form.", "r²SCAN+rVV10": 3.04, "HSE06-D3(BJ)": 2.9, "rev-vdW-DF2": 2.51, "RPBE": 1.62, "ωB97M-V": 2.99}, {"member": "2", "note": "[Zn with 2 OH] → [vacancy] + Zn(OH)₂. Around the vacancy, 1 of the surface's own O has changed site. That state's energy includes this, on which the methods can differ much. The whole face can rebuild to a lower form.", "r²SCAN+rVV10": 3.27, "HSE06-D3(BJ)": 3.16, "rev-vdW-DF2": 2.74, "RPBE": 1.72, "ωB97M-V": 3.25}], "agreement": {"margin": 0.03, "all methods but RPBE": {"on_each_member's_sign": {"agree": 2, "disagree": 0}, "on_each_pair's_order": {"agree": 1, "disagree": 0}}, "all methods": {"on_each_member's_sign": {"agree": 2, "disagree": 0}, "on_each_pair's_order": {"agree": 1, "disagree": 0}}, "HSE06-D3(BJ) against r²SCAN+rVV10": {"on_each_member's_sign": {"agree": 2, "disagree": 0}, "on_each_pair's_order": {"agree": 1, "disagree": 0}, "mean_difference": -0.125, "mean_absolute_difference_as_percent_of_the_mean_size": 4.0, "mean_absolute_difference_in_changes_between_members_as_percent_of_their_mean_size": 13.0}, "rev-vdW-DF2 against r²SCAN+rVV10": {"on_each_member's_sign": {"agree": 2, "disagree": 0}, "on_each_pair's_order": {"agree": 1, "disagree": 0}, "mean_difference": -0.53, "mean_absolute_difference_as_percent_of_the_mean_size": 16.8, "mean_absolute_difference_in_changes_between_members_as_percent_of_their_mean_size": 0.0}, "ωB97M-V against r²SCAN+rVV10": {"on_each_member's_sign": {"agree": 2, "disagree": 0}, "on_each_pair's_order": {"agree": 1, "disagree": 0}, "mean_difference": -0.035, "mean_absolute_difference_as_percent_of_the_mean_size": 1.1, "mean_absolute_difference_in_changes_between_members_as_percent_of_their_mean_size": 13.0}, "RPBE against r²SCAN+rVV10": {"on_each_member's_sign": {"agree": 2, "disagree": 0}, "on_each_pair's_order": {"agree": 1, "disagree": 0}, "mean_difference": -1.48, "mean_absolute_difference_as_percent_of_the_mean_size": 47.1, "mean_absolute_difference_in_changes_between_members_as_percent_of_their_mean_size": 56.5}}}, {"quantity": "the energy of the whole removal from this site, in eV", "methods_and_checks": ["A model of a step in thermal atomic layer etching. Materials and reagents are varied systematically, so this pair needn't be a known or workable etch. Each value is the energy of its equation's right side less the left, so a large positive one is a very unfavourable step. What isn't in square brackets is a gas. Each gas is the one written molecule, though some would condense or form dimers, as those of Al and Ga do strongly. Plane-wave PAW DFT, with no zero-point terms. Learned potentials proposed the structures, r²SCAN+rVV10 converged them, and any other method is a single point on those. RPBE has no dispersion term, so can put a state that dispersion binds, as it does a large adsorbed molecule, far too high. This sort missed our check against the temperatures at which chlorosilanes and TiCl₄ begin to etch fluoride powders, which tests only an order. Over 17 cases, the energy of an atom's whole removal from one flat face in r²SCAN+rVV10 put 28 of 38 like pairs (74%) in the measured order, where the mark was 75% and chance gives 50%. Those cases rest on seven slabs, and no other ligand or sort of surface was tested. With two or more ligands on the atom, one search alone can miss a far lower form. "], "members": [{"member": "1", "note": "[surface] + H₂O → [vacancy] + ZnF(OH) + HF. Around the vacancy, 1 of the surface's own O has changed site. That state's energy includes this, on which the methods can differ much. The whole face can rebuild to a lower form.", "r²SCAN+rVV10": 3.05, "HSE06-D3(BJ)": 2.87, "rev-vdW-DF2": 2.47, "RPBE": 1.7, "ωB97M-V": 2.97}, {"member": "2", "note": "[surface] + 2 H₂O → [vacancy] + Zn(OH)₂ + 2 HF. Around the vacancy, 1 of the surface's own O has changed site. That state's energy includes this, on which the methods can differ much. The whole face can rebuild to a lower form.", "r²SCAN+rVV10": 3.38, "HSE06-D3(BJ)": 3.2, "rev-vdW-DF2": 2.78, "RPBE": 2.03, "ωB97M-V": 3.31}], "agreement": {"margin": 0.03, "all methods but RPBE": {"on_each_member's_sign": {"agree": 2, "disagree": 0}, "on_each_pair's_order": {"agree": 1, "disagree": 0}}, "all methods": {"on_each_member's_sign": {"agree": 2, "disagree": 0}, "on_each_pair's_order": {"agree": 1, "disagree": 0}}, "HSE06-D3(BJ) against r²SCAN+rVV10": {"on_each_member's_sign": {"agree": 2, "disagree": 0}, "on_each_pair's_order": {"agree": 1, "disagree": 0}, "mean_difference": -0.18, "mean_absolute_difference_as_percent_of_the_mean_size": 5.6, "mean_absolute_difference_in_changes_between_members_as_percent_of_their_mean_size": 0.0}, "rev-vdW-DF2 against r²SCAN+rVV10": {"on_each_member's_sign": {"agree": 2, "disagree": 0}, "on_each_pair's_order": {"agree": 1, "disagree": 0}, "mean_difference": -0.59, "mean_absolute_difference_as_percent_of_the_mean_size": 18.4, "mean_absolute_difference_in_changes_between_members_as_percent_of_their_mean_size": 6.1}, "ωB97M-V against r²SCAN+rVV10": {"on_each_member's_sign": {"agree": 2, "disagree": 0}, "on_each_pair's_order": {"agree": 1, "disagree": 0}, "mean_difference": -0.075, "mean_absolute_difference_as_percent_of_the_mean_size": 2.3, "mean_absolute_difference_in_changes_between_members_as_percent_of_their_mean_size": 3.0}, "RPBE against r²SCAN+rVV10": {"on_each_member's_sign": {"agree": 2, "disagree": 0}, "on_each_pair's_order": {"agree": 1, "disagree": 0}, "mean_difference": -1.35, "mean_absolute_difference_as_percent_of_the_mean_size": 42.0, "mean_absolute_difference_in_changes_between_members_as_percent_of_their_mean_size": 0.0}}}]}